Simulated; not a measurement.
{"formula": "PbSO4", "space_group": "Pnma", "property": "band gap", "method": {"name": "HSE06, without phonons or spin–orbit coupling, but for the values that name the coupling", "program": "dft", "known_error": "In our tests on 56 compounds of Tl, Pb or Bi, HSE06 without spin–orbit coupling missed the measured gap by 0.5 eV on average, and was usually too wide."}, "notes": ["The change that spin–orbit coupling makes to the gap is from HSE06 made self-consistent with it.", "In our tests on 16 gaps under 4 eV, HSE06 with the coupling was 0.2 eV narrower than measured on average, and it can be 1 eV narrower in an ionic crystal.", "Coordinates of k are in the reciprocal axes of the conventional cell."], "caution": "The crystal's structure or ground state is in some doubt; see the notes after the results.", "values": {"band_gap_eV": 5.81, "gap_type": "indirect", "valence_top_at": "zone-boundary point k = (0, 0.5, 0)", "conduction_bottom_at": "zone-boundary point k = (0, 0, 0.5)", "least_direct_gap_eV": 5.88, "least_direct_gap_at": "zone-boundary point k = (0, 0.5, 0)", "band_gap_with_spin_orbit_eV": 5.21, "gap_type_with_spin_orbit": "indirect, but nearly direct", "least_direct_gap_with_spin_orbit_eV": 5.24}, "structure": {"cell": {"a": 14.189, "b": 5.238, "c": 4.716}, "sites": [["Pb", "4c", 0.1005, 0.25, 0.2044], ["S", "4c", 0.3651, 0.25, 0.1637], ["O", "4c", 0.27, 0.25, 0.2838], ["O", "4c", 0.3646, 0.25, 0.8505], ["O", "8d", 0.0817, 0.5188, 0.76]], "relaxed_in": "r²SCAN", "starting_structure": "a calculated one from the Materials Project"}, "ground_state": {"method": "r²SCAN", "program": "dft", "energy_above_hull_meV_per_atom": 33, "band_gap_eV": 4.93, "band_gap_with_spin_orbit_eV": 4.34, "magnetic_order": "none"}, "notes_on_the_results": {"notes": ["The remaining notes are on the crystal's structure and ground state.", "The crystal's relaxation moved far from the starting structure.", "The crystal lies 33 meV per atom above another structure of this formula, a measured one (COD 9015524) in space group Pnma too but with its atoms arranged differently."]}, "run_times": {"this_property": ["HSE06 single point with band energies, 2 runs (24 atoms): 18 s (12 k-points, bands at 3 k-points) and 21 s (18 k-points, bands at 7 k-points) on 16 vCPUs (AMD EPYC).", "HSE06+SOC single point with band energies (24 atoms, 12 k-points, bands at 3 k-points): 92 s on 32 vCPUs (AMD EPYC).", "Together these used 59 vCPU-minutes."]}}